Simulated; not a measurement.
{"formula": "Cs2Y2NpSe6", "space_group": "C2/m", "property": "band gap", "method": {"name": "HSE06, without phonons or spin–orbit coupling", "program": "dft", "known_error": "We have no test on such magnets, and in our tests on four magnetic dioxides of actinides HSE06 missed the measured gap by 0.3 eV on average."}, "notes": ["Whether the gap is direct is judged in the zone of the magnetic cell, which is twice as large as the crystal's primitive cell and folds its bands.", "Spin–orbit coupling, which is left out, splits a partly filled f shell, and may change this gap markedly.", "The remaining notes are on the crystal's structure and ground state.", "A partly filled 5f shell has several states in r²SCAN, and a calculation can end in one that is up to 0.1 eV per atom above the lowest, with another gap and another ranking of the magnetic orders.", "The ground state's moments on neptunium are the spins alone, without the orbital moments that spin–orbit coupling brings. The real moments on neptunium, and their order, may be quite different, or they may vanish.", "r²SCAN puts the filled 5f levels of neptunium too high and the empty ones too low, so the real gap may be much wider than r²SCAN's.", "r²SCAN+rVV10 can choose the wrong magnetic order, or give one to a crystal that really has none."], "caution": "The crystal's structure or ground state is in some doubt; see the notes after the results.", "values": {"band_gap_eV": 2.48, "gap_type": "indirect", "least_direct_gap_eV": 2.58, "band_gap_with_spin_orbit_eV": null}, "structure": {"cell": {"a": 7.192, "b": 12.459, "c": 8.826, "beta": 106.1}, "sites": [["Cs", "4g", 0, 0.1686, 0], ["Y", "4h", 0, 0.3332, 0.5], ["Np", "2c", 0, 0, 0.5], ["Se", "4i", 0.2671, 0, 0.3163], ["Se", "8j", 0.2274, 0.1643, 0.684]], "relaxed_in": "r²SCAN+rVV10", "starting_structure": "a calculated one from the Alexandria database"}, "ground_state": {"method": "r²SCAN+rVV10", "program": "dft", "energy_above_hull_meV_per_atom": 0, "band_gap_eV": 1.48, "band_gap_with_spin_orbit_eV": 1.29, "magnetic_order": "antiferromagnetic"}, "notes_on_the_results": {"notes": ["HSE06 with spin–orbit coupling isn't set up here for magnets. The change that the coupling makes in r²SCAN+rVV10 would leave a gap of 2.29 eV, but what it does to this partly filled shell there needn't hold in HSE06.", "The remaining notes are on the crystal's structure and ground state.", "The spins lie 7.2 Å or more apart and hardly couple, so they would be paramagnetic at all but the lowest temperatures.", "The ground state's band edges weren't searched for again with spin–orbit coupling, so its gap with that may be too wide."]}, "run_times": {"this_property": ["HSE06 single point with band energies, 2 runs (22 atoms, 12 k-points, bands at 8 k-points, spin-polarised): 12 to 25 min each on 32 vCPUs.", "PBEsol+U single point, 2 runs (22 atoms, 4 k-points, spin-polarised): 53 s to 4.4 min each on 4 vCPUs (Intel Xeon).", "PBEsol+U search for the lowest filling of the orbitals (22 atoms, 4 k-points, spin-polarised, light settings): 98 s on 4 vCPUs (AMD EPYC).", "Together these used 20 vCPU-hours."]}}